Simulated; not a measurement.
{"formula": "RhPtCuZn", "space_group": "F-43m", "property": "plasma frequency and Fermi velocity", "method": {"name": "r²SCAN", "program": "The DFT code and BoltzTraP2 26.3.1", "known_error": "In our tests on 28 metals, its plasma frequencies missed the measured ones by 13% in the median and were mostly too high, most of all in the magnets Fe and FeSn, at 1.7 and 2.6 times the measured."}, "notes": ["BoltzTraP2 interpolated the bands from 328 irreducible k-points. The sums over the Fermi surface are at 300 K, without spin–orbit coupling. The plasma frequency is Drude's, unscreened. All electrons are taken to have one mean free path λ, which isn't calculated. Correlations that make electrons heavier are left out."], "values": {"plasma_frequency_eV": 6.07, "rms_fermi_velocity_1e5_m_per_s": 5.19, "resistivity_times_mean_free_path_1e-16_ohm_m2": 7.49}, "structure": {"cell": {"a": 5.978}, "sites": [["Rh", "4a", 0, 0, 0], ["Pt", "4b", 0.5, 0.5, 0.5], ["Cu", "4c", 0.25, 0.25, 0.25], ["Zn", "4d", 0.75, 0.75, 0.75]], "relaxed_in": "r²SCAN", "starting_structure": "a calculated one from the Alexandria database"}, "ground_state": {"method": "r²SCAN", "program": "dft", "energy_above_hull_meV_per_atom": 64, "magnetic_order": "none"}, "notes_on_the_results": {"notes": ["On their own k-mesh, these sums have 0.70 states per eV and atom at the Fermi level."]}, "run_times": {"this_property": ["r²SCAN single point with band energies, 5 runs (4 atoms, 9×9×9 k-mesh): from 9 s (bands at 145 k-points) to 24 s (bands at 320 k-points) on 4 vCPUs, summing to 81 s.", "BoltzTraP2, band interpolation and Boltzmann transport, 3 runs (4 atoms, 7 bands): from 15 s (56 irreducible k-points) to 18 s (328 irreducible k-points) on 4 vCPUs (Intel Xeon), summing to 50 s.", "Together these used 8.7 vCPU-minutes."]}}